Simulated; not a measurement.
{"title": "GeBr₂ leaving (*Ge)GeBr₃, on Ge(111), with one H on each top Ge atom (after 2 HBr)", "sort": "elimination of a divalent product", "process": "chemical etching, by neutral molecules or atoms in a vacuum, with no ions, light or solvent", "equation": "(*Ge)GeBr₃ → *GeBr + GeBr₂(g)", "notation": "A star marks an atom that is bound to the rest of the solid, a dot a dangling bond, and (g) one molecule or atom in the gas.", "surface": "Ge(111), with one H on each top Ge atom. On the reacting Ge atom, Br took the place of H. The surface had already been through (*Ge)₃GeBr + HBr(g) → (*Ge)₂GeBr₂ + *GeH. Then came (*Ge)₂GeBr₂ + HBr(g) → (*Ge)GeBr₃ + *GeH. Each earlier step gave the lowest such product that a search found, whatever its barrier.", "series": [{"series": "A surface atom hands back one end group and leaves with two (the atom's end groups: Br₃; the atom's bonds to the solid: 1; the earlier steps: 2 × HBr; the group that moves: Br)", "what_changes": "the surface and its site", "here": "Ge(111), with one H on each top Ge atom; site 1; (*Ge)GeBr₃"}, {"series": "A surface atom hands back one end group and leaves with two (the surface: Ge(111), with one H on each top Ge atom; the site: 1; the atom's end groups: X₃; the atom's bonds to the solid: 1; the earlier steps: 2 × HX; the group that moves: X)", "what_changes": "the halogen X", "here": "Br"}], "method": {"slab": "The slab was cut from the bulk crystal, with 3 bilayers and an H-capped back. The lowest bilayer and its H are held. For this record DFT relaxed all but the 27 held atoms of the slab's 76 (Ge₅₄H₁₉Br₃), in a periodic cell of 12.00 by 12.00 Å at 120° (1.25 nm²) that is 27.5 Å high. The cell's sides and the held atoms' places were set beforehand, with our DFT code, another plane-wave PAW code.", "dft": "Plane-wave PAW DFT in VASP 6.6.1, with a cutoff of 500 eV, a 2×2 mesh of k-points shifted from Γ by 0.5 and 0.5 of a step, Gaussian smearing of 0.01 eV and a dipole correction. Each gas is one molecule in a box, at the same cutoff. The PAW datasets are VASP's Br_GW, Ge_GW, Ge_d and H_GW, whose projectors are applied in real space on slabs. Of an element's two, the one with the d shell as valence is for its atoms in the bonds that the search named, those that leave, those bound to N, O or F before the step, and a gas's. Structures were converged on r²SCAN+rVV10's own forces, to 0.045 eV/Å unless a doubt says otherwise, by our optimiser, in which a learned potential only chooses the next point. Each energy is then a single point from a fresh start, with its total moment held at a whole number. Where a closed shell on a slab had orbitals that polarise easily, or a narrow gap, a start with opposed moments was tried too, and a triplet if that won, if the gap was narrow or, in r²SCAN+rVV10, if one atom had filled and empty levels close together. A molecule with a small gap was tried at other total moments. Other methods began from r²SCAN+rVV10's moments, and on a slab kept an open shell's total. The lowest state is given, and that search can miss a lower one. The values in HSE06-D3(BJ), rev-vdW-DF2 and RPBE are such single points on r²SCAN+rVV10's structures, and not those methods' own minima or saddles. RPBE has no dispersion term, so can put a state that dispersion binds, as it does a large adsorbed molecule, far too high. Short launches in RPBE start each run, seed its spins, and print the charges of r²SCAN+rVV10's orbitals, which they then hold still. Their energies and forces, of which VASP can warn, aren't used. HSE06's exact exchange is on VASP's coarser grid (PRECFOCK = Fast), which by an estimate puts about 1% of such cases off by 0.02 to 0.05 eV, or over 10% of a small value.", "search": "Paths were searched with the potential PET-MAD (PET-MAD-S 1.6, learned from r²SCAN without spin), with D3(BJ) added. From 3 choices of reacting atoms it relaxed 105 poses with the bonds half made, tried to climb from 13 of them to saddles, and drove the bonds from 10 other starts, and found 14 paths, repeats included. 7 of the lowest paths were then tried in DFT. The record gives the lowest, preferring those without side reactions. Each saddle has a negative curvature in DFT, and was followed down on both sides. A lower path, or another reaction altogether, may exist. Beside those counts, a second search from 29 new starts, with another learned potential, offered DFT two further paths. The lowest product was also sought by a second search, from new starts.", "clusters": "A value “on a cluster” is the slab's in HSE06-D3(BJ), plus the named method's less HSE06-D3(BJ)'s on H13Br3Ge7, which is cut from each structure around the reacting atoms, with H on its 10 cut bonds. A gas is its own cluster. Those runs are PySCF's, all-electron and scalar-relativistic (X2C), with density fitting and no counterpoise correction. The functionals are in x2c-TZVPPall with added diffuse functions, and the VV10 and rVV10 terms are evaluated on densities that were converged without them. Whatever the cluster leaves out, such as most of a molecule's binding by dispersion, stays the hybrid's. As a test of the cut, the change from r²SCAN+rVV10 to HSE06-D3(BJ) in the barrier differs by 0.01 eV between cluster and slab, or 2% of that value. In six steps of deposition, ωB97M-V's values on a cluster lay a mean 0.07 eV (6%) from its values on the whole slab in our DFT code, mostly binding more, and 0.19 eV (25%) for one adsorption.", "zero_point_terms": "They are harmonic, from the vibrations of 10 atoms at and around the reacting bonds, with all the others held. DFT's are from central differences of 0.03 Å, which soften the turning of an X–H, so that a free H₂'s or HF's reads up to about 200i cm⁻¹. "}, "known_errors": ["Against seven measured activation energies of eliminations from silanes, halodisilanes and germanes in the gas, r²SCAN+rVV10 with zero-point terms was off by 0.18 eV on average (8%), and missed our mark on the changes between like reactions (0.28 eV off, or about 100% of their mean size). On those molecules ωB97M-V (7%) and CCSD(T) (5%) met our marks. Taking SiF₂, SiCl₂, GeCl₂ or GeBr₂ out of a whole dimer on a perfect (100) terrace needed about twice the energy that their measured desorption temperatures imply (2.1 eV or 93% more, for an assumed prefactor of 10¹⁴ per second), which missed our mark, so a real face probably loses them by another route. These checks, and any counts of repeated searches, are from calculations in our DFT code, another code. The quickest 26 of 28 steps that were searched afresh in both codes had the same sort of outcome, though in one a search found only a part of the path. Their r²SCAN+rVV10 barriers and other energies differed by a mean 0.018 eV (under 2%), and by at most 0.05 eV but for two reaction energies (0.13 and 0.28 eV), whose searches probably found different products. The other 2 weren't compared.", "In a random 44 steps with a whole barrier, a harder search from another seed moved that by a mean 0.04 eV (3%), and lowered no highest saddle by over 0.05 eV, but in two it found only a barrier 0.3 or 0.5 eV (5 or 48%) higher. Of eight with a partial or stray path, it lowered one by 1.05 eV (75% of those barriers' mean). Of 11 with no barrier, it gave a saddle in one. ", "Energies are electronic ones, extrapolated to no smearing, with no zero-point, thermal or entropy terms and no spin–orbit coupling. They hold for this slab and coverage, and the slab's size wasn't varied for this case.", "A surface that earlier steps prepared may not be in its lowest form. ", "The earlier steps leave the group in a pit, where its neighbours' new atoms can press on it, and its leaving relieves that strain. "], "reacting_bonds": {"mechanism_searched": "The reacting Ge atom hands Br to the Ge atom below it, and leaves.", "site_and_mechanism": "directly", "bonds_to_form": ["Ge39–Br73"], "bonds_to_break": ["Ge46–Br73", "Ge46–Ge39"]}, "outcome": "Two saddles were found on the path. The step's largest rise is from the surface before the step to the products apart.", "values": [{"quantity": "barrier", "definition": "The energy of saddle 1 less that of the surface before the step. It's the path's largest rise from a minimum to a later saddle.", "eV": {"r²SCAN+rVV10": 0.79, "HSE06-D3(BJ)": 0.81, "rev-vdW-DF2": 0.58, "RPBE": 0.38, "ωB97M-V on a cluster": 0.74}, "agreement": "The slab's 3 methods with dispersion span 0.23 eV, or 29% of r²SCAN+rVV10's value.", "zero_point_term_to_add_eV": {"r²SCAN+rVV10": -0.02}}, {"quantity": "reverse barrier", "definition": "The energy of saddle 1 less that of intermediate 2. It's the largest such rise on the way back from the path's end. Each method takes its own largest such value, among the sound states that it calculated, so in RPBE it's from the path's end to saddle 1.", "eV": {"r²SCAN+rVV10": 0.45, "HSE06-D3(BJ)": 0.49, "rev-vdW-DF2": 0.38, "RPBE": 0.44, "ωB97M-V on a cluster": 0.57}, "agreement": "The slab's 3 methods with dispersion span 0.11 eV, or 24% of r²SCAN+rVV10's value.", "zero_point_term_to_add_eV": {"r²SCAN+rVV10": -0.01}}, {"quantity": "largest rise", "definition": "Each method's own largest rise from one state to a later one, between the reactants and the products, among the states that it calculated. In r²SCAN+rVV10 it's from the surface before the step to the products apart.", "eV": {"r²SCAN+rVV10": 0.89, "HSE06-D3(BJ)": 1.07, "rev-vdW-DF2": 0.75, "RPBE": 0.38, "ωB97M-V on a cluster": 0.8}, "agreement": "The slab's 3 methods with dispersion span 0.32 eV, or 36% of r²SCAN+rVV10's value.", "zero_point_term_to_add_eV": {"r²SCAN+rVV10": -0.03}}, {"quantity": "reaction energy", "definition": "The energy of the products apart less that of the surface before the step. It's negative where the step releases energy. The surface after was relaxed from this path's end, and may not be in its lowest form.", "eV": {"r²SCAN+rVV10": 0.89, "HSE06-D3(BJ)": 1.07, "rev-vdW-DF2": 0.75, "RPBE": -0.17, "ωB97M-V on a cluster": 0.8}, "agreement": "The slab's 3 methods with dispersion agree on the sign, and span 0.32 eV, or 36% of r²SCAN+rVV10's value. RPBE, without dispersion, has the opposite sign to r²SCAN+rVV10.", "zero_point_term_to_add_eV": {"r²SCAN+rVV10": -0.03}}, {"quantity": "reaction energy before anything leaves", "definition": "The energy of the path's end less that of the surface before the step.", "eV": {"r²SCAN+rVV10": 0.38, "HSE06-D3(BJ)": 0.36, "rev-vdW-DF2": 0.24, "RPBE": -0.06, "ωB97M-V on a cluster": 0.26}, "agreement": "The slab's 3 methods with dispersion agree on the sign, and span 0.14 eV, or 37% of r²SCAN+rVV10's value. RPBE, without dispersion, has the opposite sign to r²SCAN+rVV10.", "zero_point_term_to_add_eV": {"r²SCAN+rVV10": -0.01}}, {"quantity": "desorption energy of what leaves", "definition": "The energy of the products apart less that of the path's end. It includes the surface's relaxation afterwards, and no barrier to it was searched for.", "eV": {"r²SCAN+rVV10": 0.51, "HSE06-D3(BJ)": 0.71, "rev-vdW-DF2": 0.51, "RPBE": -0.11, "ωB97M-V on a cluster": 0.54}, "agreement": "The slab's 3 methods with dispersion agree on the sign, and span 0.20 eV, or 39% of r²SCAN+rVV10's value. RPBE, without dispersion, has the opposite sign to r²SCAN+rVV10.", "zero_point_term_to_add_eV": {"r²SCAN+rVV10": -0.02}}], "rate_constants": {"about": "log₁₀ of rates in s⁻¹ over one saddle at one site, by harmonic transition-state theory. Each takes its method's energies, and r²SCAN+rVV10's quantum vibrations of the atoms that the zero-point terms cover, with those under 50 cm⁻¹ raised to that. The spread is that of the methods with dispersion. It isn't the whole error, since tunnelling, other paths, anharmonic motion and the other atoms' entropy are left out. None is given where a barrier is too low for the theory, or from a molecule that the method binds by under 3kT. They haven't been checked against measurements, and aren't rates of growth or etching.", "tables": [{"of": "From the surface before the step over saddle 1. The products lie above this saddle, so the whole step can be far slower.", "rates": [{"celsius": 25, "log10_per_second": {"r²SCAN+rVV10": -0.2, "HSE06-D3(BJ)": -0.6, "rev-vdW-DF2": 3.4, "RPBE": 6.7, "ωB97M-V on a cluster": 0.6}, "spread_in_decades": 4.0}, {"celsius": 250, "log10_per_second": {"r²SCAN+rVV10": 5.5, "HSE06-D3(BJ)": 5.3, "rev-vdW-DF2": 7.6, "RPBE": 9.5, "ωB97M-V on a cluster": 6.0}, "spread_in_decades": 2.3}, {"celsius": 600, "log10_per_second": {"r²SCAN+rVV10": 8.6, "HSE06-D3(BJ)": 8.4, "rev-vdW-DF2": 9.8, "RPBE": 10.9, "ωB97M-V on a cluster": 8.8}, "spread_in_decades": 1.4}]}, {"of": "Backwards from intermediate 2 over saddle 1.", "rates": [{"celsius": 25, "log10_per_second": {"r²SCAN+rVV10": 4.8, "HSE06-D3(BJ)": 4.2, "rev-vdW-DF2": 6.1, "RPBE": null, "ωB97M-V on a cluster": 2.8}, "spread_in_decades": 3.3}, {"celsius": 250, "log10_per_second": {"r²SCAN+rVV10": 8.1, "HSE06-D3(BJ)": 7.8, "rev-vdW-DF2": 8.8, "RPBE": null, "ωB97M-V on a cluster": 7.0}, "spread_in_decades": 1.8}, {"celsius": 600, "log10_per_second": {"r²SCAN+rVV10": 9.8, "HSE06-D3(BJ)": 9.6, "rev-vdW-DF2": 10.3, "RPBE": null, "ωB97M-V on a cluster": 9.2}, "spread_in_decades": 1.1}]}]}, "notes": ["Where two minima follow each other on the path, the saddle between them wasn't located. They can differ in conformation or in bonding.", "A separate search over sites and conformers found no product of this equation alone that lies more than 0.05 eV below this path's."], "states": {"about": "All of these are r²SCAN+rVV10's, unless a key names another method. An atom's number is its place in the cell, and a bonded neighbour is any atom within about 1.3 times the sum of the covalent radii, which at a saddle can be a mere contact. Energies count from the surface before the step, with any arriving gas far away. An imaginary wavenumber is from DFT's curvature along a direction that the optimiser's model gave, so its size is roughly a lower limit. Stiff vibrations are the harmonic ones above 1300 cm⁻¹, of the atoms around the reacting bonds alone. A slab's gap and edges are those of the whole thin slab at its k-points, surface states and underside included, so they aren't the material's own. Those points omit Γ, so they can overstate even the slab's gap, and serve only to compare states. Where a molecule has no bound empty level, its LUMO is a state of its box. The dipole is the whole cell's, and is positive where its positive end is on top. Bader's charges are left out where their basins were doubtful, and on a slab with covalent bonds between like atoms, where their signs can mislead. Hirshfeld's are on another scale, and are usually several times smaller. ", "in_order": [{"state": "the surface before the step", "is": "a minimum", "energy_eV": 0.0, "lengths_Å": {"Ge39–Br73": 4.14, "Ge46–Br73": 2.35, "Ge46–Ge39": 2.69}, "stiff_vibrations_per_cm": [2125, 2127], "bonded_neighbours_Å": {"Ge39": "Ge48 2.44, Ge54 2.44, Ge30 2.59, Ge46 2.69", "Ge46": "Br72 2.35, Br73 2.35, Br75 2.36, Ge39 2.69", "Br73": "Ge46 2.35"}, "hirshfeld_charges_e": {"Ge39": 0.06, "Ge46": 0.24, "Br73": -0.1}, "gap_eV": {"r²SCAN+rVV10": 0.83, "HSE06-D3(BJ)": 1.2}, "band_edges_from_the_vacuum_eV": {"r²SCAN+rVV10": {"highest_filled": -5.43, "lowest_empty": -4.6}, "HSE06-D3(BJ)": {"highest_filled": -5.6, "lowest_empty": -4.4}}, "dipole_e_Å": -0.48}, {"state": "the path's start", "is": "a minimum", "energy_eV": -0.02, "lengths_Å": {"Ge39–Br73": 4.3, "Ge46–Br73": 2.33, "Ge46–Ge39": 2.6}}, {"state": "saddle 1", "is": "a saddle", "energy_eV": 0.79, "lengths_Å": {"Ge39–Br73": 3.61, "Ge46–Br73": 2.5, "Ge46–Ge39": 3.72}, "angles_deg": {"Ge46–Br73–Ge39": 72, "Ge46–Ge39–Br73": 40}, "stiff_vibrations_per_cm": [2075, 2134], "bonded_neighbours_Å": {"Ge39": "Ge48 2.41, Ge54 2.42, Ge30 2.45", "Ge46": "Br72 2.39, Br75 2.41, Br73 2.50", "Br73": "Ge46 2.50"}, "hirshfeld_charges_e": {"Ge39": 0.13, "Ge46": 0.16, "Br73": -0.16}, "gap_eV": {"r²SCAN+rVV10": 0.45, "HSE06-D3(BJ)": 0.76}, "dipole_e_Å": -1.16}, {"state": "intermediate 1", "is": "a minimum", "energy_eV": 0.37, "lengths_Å": {"Ge39–Br73": 2.51, "Ge46–Br73": 2.78, "Ge46–Ge39": 4.3}}, {"state": "intermediate 2", "is": "a minimum", "energy_eV": 0.34, "lengths_Å": {"Ge39–Br73": 2.52, "Ge46–Br73": 2.78, "Ge46–Ge39": 4.77}, "stiff_vibrations_per_cm": [2095, 2100], "bonded_neighbours_Å": {"Ge39": "Ge54 2.42, Ge48 2.43, Ge30 2.55, Br73 2.52", "Ge46": "Br72 2.37, Br75 2.39, Br73 2.78", "Br73": "Ge39 2.52, Ge46 2.78"}, "hirshfeld_charges_e": {"Ge39": 0.11, "Ge46": 0.23, "Br73": -0.02}, "gap_eV": {"r²SCAN+rVV10": 1.2, "HSE06-D3(BJ)": 1.59}, "dipole_e_Å": -0.79}, {"state": "saddle 2", "is": "a saddle", "energy_eV": 0.55, "lengths_Å": {"Ge39–Br73": 2.42, "Ge46–Br73": 4.04, "Ge46–Ge39": 6.07}, "angles_deg": {"Ge46–Br73–Ge39": 139, "Ge46–Ge39–Br73": 26}, "stiff_vibrations_per_cm": [2090, 2094], "bonded_neighbours_Å": {"Ge39": "Ge48 2.42, Ge54 2.42, Ge30 2.56, Br73 2.42", "Ge46": "Br72 2.34, Br75 2.36", "Br73": "Ge39 2.42"}, "hirshfeld_charges_e": {"Ge39": 0.1, "Ge46": 0.3, "Br73": -0.08}, "gap_eV": {"r²SCAN+rVV10": 1.29, "HSE06-D3(BJ)": 1.75}, "dipole_e_Å": -0.35}, {"state": "the path's end", "is": "a minimum", "energy_eV": 0.38, "lengths_Å": {"Ge39–Br73": 2.41, "Ge46–Br73": 4.83, "Ge46–Ge39": 6.44}, "stiff_vibrations_per_cm": [2093, 2112], "bonded_neighbours_Å": {"Ge39": "Br73 2.41, Ge48 2.42, Ge54 2.42, Ge30 2.56", "Ge46": "H69 1.95, Br75 2.37, Br72 2.37", "Br73": "Ge39 2.41"}, "hirshfeld_charges_e": {"Ge39": 0.1, "Ge46": 0.26, "Br73": -0.07}, "gap_eV": {"r²SCAN+rVV10": 1.42, "HSE06-D3(BJ)": 1.81}, "dipole_e_Å": -0.52, "other_bonds_since_the_reactants": "Ge46–H69 formed"}, {"state": "the surface after the step", "is": "a minimum", "lengths_Å": {"Ge39–Br73": 2.43}, "stiff_vibrations_per_cm": [2087, 2090], "bonded_neighbours_Å": {"Ge39": "Ge48 2.42, Ge54 2.42, Ge30 2.57, Br73 2.43", "Br73": "Ge39 2.43"}, "hirshfeld_charges_e": {"Ge39": 0.1, "Br73": -0.1}, "gap_eV": {"r²SCAN+rVV10": 1.39, "HSE06-D3(BJ)": 1.78}, "band_edges_from_the_vacuum_eV": {"r²SCAN+rVV10": {"highest_filled": -4.97, "lowest_empty": -3.58}, "HSE06-D3(BJ)": {"highest_filled": -5.16, "lowest_empty": -3.38}}, "dipole_e_Å": -0.16}, {"state": "the leaving gas", "is": "a molecule of GeBr₂", "bonded_neighbours_Å": {"Ge46": "Br72 2.34, Br75 2.34"}, "hirshfeld_charges_e": {"Ge46": 0.31}, "homo_lumo_gap_eV": {"r²SCAN+rVV10": 3.19, "HSE06-D3(BJ)": 3.88}}]}, "structures": {"about": "Positions in Å of the reacting groups and the atoms that hold them, with the vacuum along +z. The minima and saddles are r²SCAN+rVV10's. The slab is periodic in its plane, so two bonded atoms may be printed a cell apart.", "the path's start": "Ge30 4.00 4.70 11.79; Ge39 3.99 4.40 14.36; Ge46 4.02 5.55 16.69; Ge48 6.12 3.32 14.90; Ge54 1.86 3.31 14.87; H69 -0.23 6.90 16.32; Br72 3.81 3.69 18.12; Br73 5.98 6.50 17.54; Br75 2.43 7.05 17.51", "saddle 1": "Ge30 4.00 4.66 11.65; Ge39 4.01 4.31 14.08; Ge46 2.62 5.99 17.09; Ge48 6.07 3.38 14.91; Ge54 1.93 3.41 14.93; H69 -0.18 6.95 16.43; Br72 2.34 4.51 18.96; Br73 5.12 6.08 17.03; Br75 2.25 8.15 18.10", "saddle 2": "Ge30 4.00 4.70 11.76; Ge39 4.00 4.34 14.29; Ge46 1.33 8.03 18.31; Ge48 6.09 3.29 14.88; Ge54 1.91 3.26 14.89; H69 0.05 6.91 16.37; Br72 1.36 5.86 19.21; Br73 3.96 5.75 16.25; Br75 3.61 8.63 18.48", "the path's end": "Ge30 4.00 4.71 11.77; Ge39 4.00 4.36 14.31; Ge46 -0.28 7.08 18.28; Ge48 6.09 3.31 14.89; Ge54 1.93 3.25 14.90; H69 -0.05 7.01 16.35; Br72 0.17 4.76 18.47; Br73 3.91 5.77 16.27; Br75 1.88 8.00 18.61"}, "run_times": ["search for the lowest product with the learned potential PET-MAD and D3(BJ), 3 runs (74 to 76 atoms): 106 to 161 s each on 16 vCPUs (AMD EPYC, Intel Xeon).", "relaxations with the learned potential PET-MAD and D3(BJ) (76 atoms): 105 s on 8 vCPUs (Intel Xeon).", "search for the step's paths with the learned potential PET-MAD and D3(BJ) (76 atoms): 2,201 s on 16 vCPUs (AMD EPYC).", "starts for a second search with the learned potential PET-MAD and D3(BJ) (76 atoms): 213 s on 8 vCPUs (Intel Xeon).", "searches for saddles and their ends with a learned potential, and not DFT (76 atoms): 14 s on one shared H100.", "single points on a second search's paths with the learned potential PET-MAD and D3(BJ) (76 atoms): 34 s on 4 vCPUs (AMD EPYC).", "first guesses at the step's saddles with the learned potential PET-MAD and D3(BJ) (76 atoms): 182 s on 16 vCPUs (Intel Xeon).", "relaxations with a learned potential, and not DFT (73 atoms): 8 s on one shared H100.", "checks of the proposed structures with the learned potential PET-MAD and D3(BJ) (76 atoms): 23 s on 8 vCPUs (AMD EPYC).", "single points of a molecule or a capped cluster in HSE06-D3(BJ), ωB97M-V, r²SCAN+rVV10, in a triple-zeta basis, in PySCF, 6 runs (20 to 23 atoms): 173 to 449 s each on 16 vCPUs (AMD EPYC, Intel Xeon).", "single points of a molecule or a capped cluster in HSE06-D3(BJ), ωB97M-V, r²SCAN+rVV10, in a triple-zeta basis, in PySCF (3 atoms): 24 s on 8 vCPUs (Intel Xeon)."]}